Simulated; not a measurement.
{"formula": "Pb6LaO7Br", "space_group": "Cmcm", "property": "refractive index and optical absorption", "method": {"name": "r²SCAN+rVV10 by independent particles, moved to HSE06's gap, without excitons, local fields, phonons or spin–orbit coupling", "program": "dft", "known_error": "In our tests on 54 crystals with direct gaps over 1.2 eV, it missed the refractive index measured below the gap by 3% on average, while Abbe numbers were about a quarter too high, and absorption near the edge was often only half the measured."}, "notes": ["Local fields would lower the index and the absorption most for light polarised perpendicular to its layers. In our tests on four layered semiconductors, that index less the one within the layers was 0.2 to 0.6 too high, so a large birefringence may be half the real one, and a small one many times too small or of the wrong sign. If p, d or f levels of Pb form a band edge, spin–orbit coupling mixes them, which can brighten a weak or forbidden transition, though not one that parity forbids, and can shrink the spread between polarisations. r²SCAN+rVV10 misplaces the f levels of La, so the transitions from or to them are unreliable.", "The onsets share the error of HSE06's gap. In our tests on 150 semiconductors to which it gave 1 to 4 eV, HSE06 missed the measured gap by 0.3 eV on average, and was up to about 1 eV too narrow in ionic ones.", "In our tests on five halides of Tl or Pb, HSE06's gap with the coupling was 0.4 to 1.0 eV narrower than the measured one.", "The remaining notes are on the crystal's structure and ground state.", "The gap in r²SCAN+rVV10 is typically 20 to 30% too narrow, by our tests.", "With spin–orbit coupling a gap in r²SCAN+rVV10 is usually too narrow, so it needn't be nearer the real one than the gap without."], "caution": "Some of these results are doubtful; see the notes after them.", "structure": {"cell": {"a": 9.592, "b": 15.97, "c": 8.158}, "sites": [["Pb", "8f", 0, 0.2346, 0.011], ["Pb", "8g", 0.2086, 0.6044, 0.25], ["Pb", "8g", 0.2401, 0.8658, 0.25], ["La", "4a", 0, 0, 0], ["O", "4c", 0, 0.8089, 0.25], ["O", "8g", 0.1548, 0.9913, 0.25], ["O", "16h", 0.1523, 0.1331, 0.0297], ["Br", "4b", 0, 0.5, 0]], "relaxed_in": "r²SCAN+rVV10", "starting_structure": "a measured one from the Crystallography Open Database"}, "values": {"refractive_index_at_long_wavelengths": 2.32, "electronic_permittivity": 5.4, "refractive_index_at_589_nm": 2.46, "refractive_index_at_589_nm_by_polarisation": {"along a": 2.43, "along b": 2.44, "along c": 2.51}, "birefringence_at_long_wavelengths": 0.059, "birefringence_at_589_nm": 0.08, "abbe_number": 12, "onset_of_direct_absorption_at_1_per_μm_eV": 3.04, "onset_above_band_gap_eV": 0.36, "onset_of_direct_absorption_at_10_per_μm_eV": 3.54, "direct_absorption_at_589_nm_per_μm": 0, "efficiency_of_an_ideal_solar_cell_0.5_μm_thick_by_direct_absorption_percent": 3.7}, "ground_state": {"method": "r²SCAN+rVV10", "program": "dft", "energy_above_hull_meV_per_atom": 0, "magnetic_order": "none"}, "notes_on_the_results": {"notes": ["Every transition is moved up by 0.56 eV, which makes the least direct gap 2.96 eV, as in HSE06. The band gap in HSE06 is 2.69 eV, and without phonons nothing is absorbed between the two.", "The transition across r²SCAN+rVV10's least direct gap, at Γ, is weak: its Kane energy 2|p|²/m is 0.91 eV, as a mean over polarisations (2.7 along a, 0.00 along b and 0.00 along c). The first transition at that point whose mean Kane energy is 1 eV or more lies 1.02 eV higher.", "Some polarisation reaches 1 per μm at 2.99 eV, and at 3.26 eV all of them do, a spread of 0.26 eV. By axis, it is first reached at 2.99 eV along a, 3.03 eV along b and 3.26 eV along c.", "Up to 10 eV, the mean ε₂, smoothed by 0.1 eV, has a peak of 7.9 at 5.2 eV.", "Sunlight (AM1.5G) offers 4.1 mA/cm² above the band gap of 2.69 eV, of which a film 500 nm thick on a mirror, with no reflection at its front, absorbs 1.7 by direct transitions. With only the radiative loss of a perfect absorber with that gap, a film's efficiency would be 3.7%.", "Spin–orbit coupling, which is left out, narrows the least direct gap by 0.13 eV, and may move the onsets by as much.", "The remaining notes are on the crystal's structure and ground state.", "The ground state's band edges weren't searched for again with spin–orbit coupling, so its gap with that may be too wide."]}, "run_times": {"this_property": ["HSE06 single point with band energies (30 atoms, 3×3×3 k-mesh, bands at 7 k-points): 37 s on 32 vCPUs (AMD EPYC).", "r²SCAN+rVV10 single point with independent-particle optics (30 atoms, 36 k-points, 287 bands, k·p interpolation between the k-points): 62 s on 16 vCPUs (AMD EPYC).", "r²SCAN+rVV10 single point with independent-particle optics (30 atoms, 36 k-points, 1 k-point for the optics, 73 empty bands): 29 s on 16 vCPUs (AMD EPYC).", "Together these used 44 vCPU-minutes."]}}